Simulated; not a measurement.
{"formula": "CaPt2Si", "space_group": "Pnma", "property": "relaxed structure and formation energy", "method": {"name": "r²SCAN", "program": "our DFT code", "known_error": "On alloys and other crystals with few anions or none in our tests, it missed measured formation enthalpies by 0.05 eV per atom and volumes by 1.5% on average. Its competing phases and elements may have used any of our builds. Put on one zero, their energies agreed within 0.13 meV per atom in nine of ten, but about one magnetic run in fifty ended in another state."}, "notes": ["A learned potential took the relaxation's first steps, and DFT finished it. No distortion of lower symmetry was looked for, except any that an order of spins or orbitals brings, so the crystal may be unstable against one.", "The values with spin–orbit coupling rest on a further run, with no atom moved. All the others leave it out. In our tests on six compounds, our DFT code and VASP differed by 0.01 eV per atom on average in the coupling's effect on the formation energy.", "The hull is built from a list of measured and predicted phases of these elements, in the same method. Most of those were relaxed by a learned potential and then loosely by DFT, which in a few left the potential's cell as it was.", "In our tests the cohesive energies of 22 transition metals missed by 0.4 eV per atom on average, and a compound carries its elements' errors in proportion.", "The states at the Fermi level are averaged over about 0.1 eV.", "The formation energy is relative to fcc Ca, fcc Pt and diamond Si."], "values": {"formation_energy_eV_per_atom": -1.032, "energy_above_hull_meV_per_atom": 50, "cohesive_energy_eV_per_atom": 5.56, "band_gap_eV": 0.0, "states_at_fermi_level_per_eV_per_atom": 0.31, "unenhanced_sommerfeld_coefficient_mJ_per_K2_per_mol_of_atoms": 0.72, "density_g_per_cm3": 10.88, "volume_Å3_per_atom": 17.49, "magnetic_order": "none", "formation_energy_with_spin_orbit_eV_per_atom": -0.997, "band_gap_with_spin_orbit_eV": 0.0, "states_at_fermi_level_with_spin_orbit_per_eV_per_atom": 0.33, "dimensions_of_bonding": 3, "is_polar": false, "nearest_neighbours_Å": {"Pt–Si": 2.46, "Ca–Pt": 2.93}, "neighbours": {"Ca": "10 Pt at 2.93 to 3.36 Å and 3 Si (1 at 2.95 and 2 at 2.96 Å)", "Pt": "3 Si (1 at 2.46, 1 at 2.52 and 1 at 2.57 Å), 4 Pt (1 at 2.72, 1 at 2.85 and 2 at 3.09 Å) and 5 Ca at 2.93 to 3.36 Å", "Si": "6 Pt (2 at 2.46, 2 at 2.52 and 2 at 2.57 Å) and 3 Ca (1 at 2.95 and 2 at 2.96 Å)"}, "shortest_distances_of_other_pairs_Å": {"Ca–Ca": 3.73, "Si–Si": 3.93}, "lowest_mixture_of_other_formulas": [{"formula": "CaPt3Si", "space_group": "I4mm", "share_of_atoms": 0.556, "formation_energy_eV_per_atom": -1.016, "structure_is_by_analogy": true}, {"formula": "Ca4Pt4Si3", "space_group": "C2/c", "share_of_atoms": 0.306, "formation_energy_eV_per_atom": -1.095, "structure_is_by_analogy": true}, {"formula": "CaPt2Si2", "space_group": "P4/nmm", "share_of_atoms": 0.139, "formation_energy_eV_per_atom": -1.013, "structure_is_by_analogy": true}], "energy_above_that_mixture_meV_per_atom": 8}, "structure": {"cell": {"a": 7.37, "b": 6.885, "c": 5.514}, "sites": [["Ca", "4c", 0.0222, 0.25, 0.1258], ["Pt", "8d", 0.1697, 0.0528, 0.6042], ["Si", "4c", 0.3748, 0.25, 0.8741]], "relaxed_in": "r²SCAN", "before_relaxation": {"source": "a calculated one from the Alexandria database", "space_group": "Pnma", "cell": {"a": 7.403, "b": 6.946, "c": 5.538}, "sites": [["Ca", "4c", 0.022, 0.25, 0.1248], ["Pt", "8d", 0.171, 0.0524, 0.6041], ["Si", "4c", 0.3759, 0.25, 0.8745]]}}, "notes_on_the_results": {"notes": ["The crystal lies 50 meV per atom above another structure of this formula, one from our own calculations in space group Cmcm. That structure has a formation energy of −1.082 eV per atom and 18.8 Å³ per atom, and is listed with 8 atoms in its primitive cell. On its own mesh of k-points, that structure's gap is zero in r²SCAN.", "The relaxed crystal is itself among the listed phases, one from Alexandria.", "No lower state came from starting with parallel spins."]}, "run_times": {"relaxation_and_ground_state": ["The learned potential PET-MAD, first guess at the structure, which DFT may not use (16 atoms): 10 s on 4 vCPUs (AMD EPYC).", "Our DFT code, r²SCAN single point, 2 runs (16 atoms): 20 s (36 k-points, spin-polarised) and 23 s (120 k-points, light settings) on 4 vCPUs (Intel Xeon).", "Our DFT code, r²SCAN single point, 3 runs (16 atoms): from 11 s (120 k-points, spin-polarised, light settings) to 12 s (336 k-points) on 16 vCPUs (Intel Xeon), summing to 35 s.", "Our DFT code, r²SCAN relaxation (16 atoms, 160 k-points, 5 steps): 9 s on 16 vCPUs (AMD EPYC).", "Our DFT code, r²SCAN single point with band energies (16 atoms, 160 k-points, bands at 170 k-points): 43 s on 16 vCPUs (Intel Xeon).", "Our DFT code, r²SCAN single point with density of states (16 atoms, 72 k-points, 576-point k-mesh for the density of states): 9 s on 16 vCPUs (AMD EPYC).", "Our DFT code, r²SCAN+SOC single point with density of states (16 atoms, 72 k-points, 576-point k-mesh for the density of states): 28 s on 16 vCPUs (AMD EPYC).", "Together these used 37 vCPU-minutes."]}}